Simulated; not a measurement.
{"formula": "Pr6Fe13Pb", "space_group": "I4/mcm", "property": "electric field gradients and quadrupole couplings", "method": {"name": "r²SCAN", "program": "our DFT code", "known_error": "In our tests on 74 crystals, none a known magnet or with a U, 83 quadrupole couplings lay typically 10% from the measured ones, but small ones can be far off, and in four salts with nearly degenerate d orbitals Fe's Mössbauer splittings were mostly 1.6 to 3 times too large."}, "notes": ["The gradients are for atoms at rest. Vzz is the tensor's principal value of largest size. A site's number counts its element's sites in the structure's order.", "Spin–orbit coupling is left out, which can move the gradients at and beside Pb. In our tests it moved some heavy elements' by next to nothing, and Bi's in Bi₂Se₃ by over half.", "We haven't compared a gradient at Pb with measurement, so the known error doesn't cover it.", "The gradients are those of the magnetic state, whose order, uneven filling of the orbitals or slight distortion can give a site a gradient or an asymmetry that the structure's symmetry forbids. Where it makes a site's atoms differ, the largest is given.", "In our tests on five metals of lanthanides with 4f in the core, each relaxed in both codes, our DFT code's and VASP's gradients at atoms other than the lanthanide and Pt differed by up to a quarter, and small ones and their asymmetries by more.", "The remaining notes are on the crystal's structure and ground state.", "Pr is calculated as trivalent, with its 4f electrons held in the core, so their moment and levels are left out. Its PAW file is pslibrary's, regenerated with an added f projector that was set by agreement with VASP.", "r²SCAN puts the magnetic metals Cr, Fe and Co too low in energy beside many of their compounds, so one that has been made can seem unstable, most of all where that element is among its competing phases.", "r²SCAN can give a metal moments that are too large, or that the real one lacks, and can choose the wrong order."], "caution": "Some of these results are doubtful; see the notes after them.", "values": {"sites": {"Pr1": {"Vzz_1e21_V_per_m2": null}, "Pr2": {"Vzz_1e21_V_per_m2": null}, "Fe1": {"Vzz_1e21_V_per_m2": 1.36, "asymmetry": 0.6, "Vzz_axis": "along c"}, "Fe2": {"Vzz_1e21_V_per_m2": -3.58, "asymmetry": 0.0, "Vzz_axis": "at right angles to c"}, "Fe3": {"Vzz_1e21_V_per_m2": -3.57, "asymmetry": 0.42, "Vzz_axis": "towards a neighbouring Fe"}, "Fe4": {"Vzz_1e21_V_per_m2": -2.66, "asymmetry": 0.16, "Vzz_axis": "at 41° to its shortest bond (to Fe)"}, "Pb": {"Vzz_1e21_V_per_m2": -7.63, "asymmetry": 0.0}}}, "structure": {"cell": {"a": 8.154, "c": 23.987}, "sites": [["Pr", "8f", 0, 0, 0.1048], ["Pr", "16l", 0.1627, 0.6627, 0.1857], ["Fe", "4d", 0, 0.5, 0], ["Fe", "16k", 0.067, 0.2092, 0], ["Fe", "16l", 0.1115, 0.6115, 0.4091], ["Fe", "16l", 0.1784, 0.6784, 0.0568], ["Pb", "4a", 0, 0, 0.25]], "relaxed_in": "r²SCAN", "starting_structure": "a measured one from the Crystallography Open Database"}, "ground_state": {"method": "r²SCAN", "program": "our DFT code", "energy_above_hull_meV_per_atom": 26, "magnetic_order_without_4f_moments": "antiferromagnetic"}, "notes_on_the_results": {"notes": ["In 10²¹ V/m², Vzz comes out as +2.55 (asymmetry 0.00) at Pr1 and +3.44 (asymmetry 0.09) at Pr2. That isn't given as a value, since the 4f electrons are frozen as a round shell, which leaves out their own gradient.", "By Löwdin's projections, Fe2's d orbitals hold 6.75 electrons, and dxy + dx²−y² − (dxz + dyz)/2 − dz² is −0.05, with z along the axis of Vzz; Fe3's d orbitals hold 6.67 electrons, and dxy + dx²−y² − (dxz + dyz)/2 − dz² is −0.07, with z along the axis of Vzz; Fe4's d orbitals hold 6.75 electrons, and dxy + dx²−y² − (dxz + dyz)/2 − dz² is −0.03, with z along the axis of Vzz. These counts move charge from anions to cations, so they compare only between sites with like neighbours, and to about 0.03 electron. A positive imbalance makes Vzz more positive, but uneven p orbitals, which aren't counted, often outweigh it.", "At Pb, a coarser mesh of k-points may change the gradient by up to a quarter, or by 0.04 × 10²¹ V/m² where it is small."]}, "run_times": {"this_property": ["Our DFT code, r²SCAN single point with electric field gradients (80 atoms, 100 k-points, spin-polarised): 7.7 min on 32 vCPUs (Intel Xeon).", "Our DFT code, r²SCAN single point with electric field gradients (80 atoms, 32 k-points, spin-polarised): 4.2 min on 16 vCPUs (Intel Xeon).", "Our DFT code, r²SCAN single point (80 atoms, 64 k-points, spin-polarised): 13 min on 16 vCPUs (AMD EPYC).", "Together these used 8.8 vCPU-hours."]}}